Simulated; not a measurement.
{"formula": "C3H5N9O3", "space_group": "P2_1", "property": "Bader charges", "method": {"name": "r²SCAN+rVV10, with Bader's analysis of the density", "program": "our DFT code", "known_error": "In our tests on over 100 crystals, our DFT code's and VASP's mean charges of an element differed by 0.01 e in the median, and by about 0.3 e at most, in perchlorates, where our DFT code's match a calculation with all the electrons."}, "notes": ["Sites are numbered by element in the order of the structure's list, and are given only where an element's atoms differ by 0.05 e or more.", "A Bader charge is not an oxidation state: in a salt it's usually smaller, and in an alloy it also counts how the atoms share the space.", "Our own script averages the atoms' charges, and gives any maximum of the density on a bond between two like atoms of a non-metal or metalloid to those atoms.", "The remaining notes are on the crystal's structure and ground state.", "In a crystal of molecules, the gap in r²SCAN+rVV10 was typically 35 to 45% narrower than by G₀W₀ in our tests."], "values": {"mean_charges_e": {"C": 0.99, "H": 0.43, "O": -0.72, "N": -0.32}, "charges_of_unlike_sites_e": {"C1": 0.36, "C2": 1.47, "C3": 1.12, "H1": 0.63, "H2": 0.16, "H3": 0.16, "H4": 0.61, "H5": 0.58, "O1": -1.25, "O2": -0.46, "O3": -0.46, "N1": -0.04, "N2": -0.57, "N3": -0.32, "N4": -0.6, "N5": 0.4, "N6": -0.1, "N7": -0.09, "N8": -0.85, "N9": -0.75}, "mean_basin_volumes_Å3": {"C": 6.4, "H": 3.1, "O": 16.4, "N": 11.9}}, "structure": {"cell": {"a": 6.232, "b": 4.868, "c": 12.835, "beta": 101.87}, "sites": [["C", "2a", 0.1464, 0, 0.2187], ["C", "2a", 0.2299, 0.2518, 0.4744], ["C", "2a", 0.3503, 0.0016, 0.176], ["H", "2a", 0.0128, 0.882, 0.9814], ["H", "2a", 0.0143, 0.1023, 0.1635], ["H", "2a", 0.0962, 0.791, 0.2324], ["H", "2a", 0.1473, 0.0948, 0.9295], ["H", "2a", 0.4267, 0.568, 0.1556], ["O", "2a", 0.0081, 0.0673, 0.9508], ["O", "2a", 0.2455, 0.4279, 0.6394], ["O", "2a", 0.4324, 0.0579, 0.6241], ["N", "2a", 0.0589, 0.3835, 0.3248], ["N", "2a", 0.0975, 0.4491, 0.4253], ["N", "2a", 0.1694, 0.1515, 0.3182], ["N", "2a", 0.2792, 0.0608, 0.4102], ["N", "2a", 0.309, 0.2449, 0.588], ["N", "2a", 0.3742, 0.364, 0.8883], ["N", "2a", 0.3718, 0.6299, 0.885], ["N", "2a", 0.453, 0.7813, 0.1492], ["N", "2a", 0.4577, 0.2214, 0.1544]], "relaxed_in": "r²SCAN+rVV10", "starting_structure": "a measured one from the Crystallography Open Database"}, "ground_state": {"method": "r²SCAN+rVV10", "program": "our DFT code", "energy_above_hull_meV_per_atom": 467, "magnetic_order": "none"}, "run_times": {"this_property": ["Our DFT code, r²SCAN+rVV10 single point with Bader charges (40 atoms, 96 k-points): 27 s on 16 vCPUs (AMD EPYC)."]}}